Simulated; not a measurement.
{"formula": "Mn2ZrGe4O12", "space_group": "P4/nbm", "property": "refractive index and optical absorption", "method": {"name": "r²SCAN+U by independent particles, moved to HSE06's gap, without excitons, local fields, phonons or spin–orbit coupling", "program": "dft", "known_error": "We have no test on magnets, and in our tests on 54 other crystals with direct gaps over 1.2 eV, it missed the refractive index measured below the gap by 3% on average."}, "notes": ["In a magnet one shift for all transitions is crude, and those within an ion's own shell, which colour many such crystals, are missing.", "The onsets share the error of HSE06's gap. In our tests on eight chalcogenides of divalent manganese, HSE06 missed the measured gap by 0.3 eV on average, and was about 1 eV too narrow in the one oxide.", "The remaining notes are on the crystal's structure and ground state.", "In our tests on oxides of divalent Mn or Ni, the gap in r²SCAN with a U was mostly too narrow, by up to 1.8 eV.", "r²SCAN+U can choose the wrong magnetic order, or give one to a crystal that really has none."], "values": {"refractive_index_at_long_wavelengths": 1.86, "electronic_permittivity": 3.46, "refractive_index_at_589_nm": 1.89, "refractive_index_at_589_nm_by_polarisation": {"across c": 1.89, "along c": 1.9}, "birefringence_at_long_wavelengths": 0.006, "birefringence_at_589_nm": 0.006, "abbe_number": 39, "onset_of_direct_absorption_at_1_per_μm_eV": 4.4, "onset_above_band_gap_eV": 1.01, "onset_of_direct_absorption_at_10_per_μm_eV": 5.34, "direct_absorption_at_589_nm_per_μm": 0, "efficiency_of_an_ideal_solar_cell_0.5_μm_thick_by_direct_absorption_percent": 0.2}, "structure": {"origin_choice": 2, "cell": {"a": 9.684, "c": 4.866}, "sites": [["Mn", "4e", 0, 0, 0], ["Zr", "2a", 0.25, 0.25, 0], ["Ge", "8l", 0.5165, 0.25, 0.5], ["O", "8m", 0.1264, 0.8736, 0.3361], ["O", "16n", 0.073, 0.1683, 0.2374]], "relaxed_in": "r²SCAN+U (U = 1.7 eV on Mn)", "starting_structure": "a calculated one from the Open Quantum Materials Database"}, "ground_state": {"method": "r²SCAN+U", "program": "dft", "energy_above_hull_meV_per_atom": 0, "magnetic_order": "antiferromagnetic"}, "notes_on_the_results": {"notes": ["Every transition is moved up by 1.03 eV, which makes the least direct gap 3.39 eV, as in HSE06. That is also its band gap.", "The transition across r²SCAN+U's least direct gap, at Γ, is forbidden or nearly so: its Kane energy 2|p|²/m is under 0.01 eV. The first transition at that point whose mean Kane energy is 1 eV or more lies 1.94 eV higher.", "Direct absorption that is under 1 per μm, but can still matter in a thick piece, begins at the least direct gap of 3.39 eV.", "Some polarisation reaches 1 per μm at 3.97 eV, and each has done so by 4.31 eV. But they don't all reach it at once until 4.50 eV. By axis, it is first reached at 4.31 eV across c and 3.97 eV along c.", "Up to 10 eV, the mean ε₂, smoothed by 0.1 eV, has a peak of 1.3 at 5.7 eV."]}, "run_times": {"this_property": ["HSE06 single point with band energies (38 atoms, 45 k-points, bands at 6 k-points, spin-polarised): 85 s on 32 vCPUs (AMD EPYC).", "r²SCAN+U single point with independent-particle optics (38 atoms, 80 k-points, 20-point k-mesh for the optics, 303 bands, k·p interpolation between the k-points, spin-polarised): 2.0 min on 16 vCPUs (AMD EPYC).", "r²SCAN+U single point with independent-particle optics (38 atoms, 80 k-points, 1 k-point for the optics, 82 empty bands, spin-polarised): 65 s on 16 vCPUs (AMD EPYC).", "Together these used 94 vCPU-minutes."]}}